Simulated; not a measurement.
{"formula": "Y3Si2O8Cl", "space_group": "Pnma", "property": "refractive index and optical absorption", "method": {"name": "r²SCAN by independent particles, moved to HSE06's gap, without excitons, local fields, phonons or spin–orbit coupling", "program": "dft", "known_error": "In our tests on 54 crystals with direct gaps over 1.2 eV, it missed the refractive index measured below the gap by 3% on average, while Abbe numbers were about a quarter too high, and absorption near the edge was often only half the measured."}, "notes": ["The onsets share the error of HSE06's gap. In our tests on 19 crystals other than halides to which it gave over 6 eV, HSE06 missed the measured gap, mostly an edge of absorption, by 0.65 eV on average, and was usually too narrow.", "Coordinates of k are in the reciprocal axes of the conventional cell.", "The remaining notes are on the crystal's structure and ground state.", "The gap in r²SCAN is typically 20 to 30% too narrow, by our tests."], "caution": "The crystal's structure or ground state is in some doubt; see the notes after the results.", "structure": {"cell": {"a": 6.854, "b": 17.755, "c": 6.182}, "sites": [["Y", "4c", 0.2074, 0.25, 0.1163], ["Y", "8d", 0.0136, 0.5903, 0.3725], ["Si", "8d", 0.0225, 0.5997, 0.8785], ["O", "8d", 0.0112, 0.5306, 0.7098], ["O", "8d", 0.0331, 0.6759, 0.725], ["O", "8d", 0.1684, 0.1178, 0.9689], ["O", "8d", 0.1961, 0.5947, 0.0537], ["Cl", "4c", 0.4591, 0.25, 0.7622]], "relaxed_in": "r²SCAN", "starting_structure": "a measured one from the Crystallography Open Database"}, "values": {"refractive_index_at_long_wavelengths": 1.79, "electronic_permittivity": 3.19, "refractive_index_at_589_nm": 1.81, "refractive_index_at_589_nm_by_polarisation": {"along a": 1.8, "along b": 1.81, "along c": 1.81}, "birefringence_at_long_wavelengths": 0.008, "birefringence_at_589_nm": 0.008, "abbe_number": 59, "onset_of_direct_absorption_at_1_per_μm_eV": 6.99, "onset_above_band_gap_eV": 0.67, "onset_of_direct_absorption_at_10_per_μm_eV": 7.72, "direct_absorption_at_589_nm_per_μm": 0, "efficiency_of_an_ideal_solar_cell_0.5_μm_thick_by_direct_absorption_percent": 0.0}, "ground_state": {"method": "r²SCAN", "program": "dft", "energy_above_hull_meV_per_atom": 0, "magnetic_order": "none"}, "notes_on_the_results": {"notes": ["Every transition is moved up by 1.16 eV, which makes the least direct gap 6.48 eV, as in HSE06. The band gap in HSE06 is 6.32 eV, and without phonons nothing is absorbed between the two.", "The transition across r²SCAN's least direct gap, at the zone-boundary point k = (0, 0.5, 0.5), is weak: its Kane energy 2|p|²/m is 0.02 eV, as a mean over polarisations (0.07 along a, 0.00 along b and 0.00 along c). Several states lie at each end, and the Kane energy is summed over those at one end. The first transition at that point whose mean Kane energy is 1 eV or more lies 1.75 eV higher.", "Direct absorption that is under 1 per μm, but can still matter in a thick piece, begins at the least direct gap of 6.48 eV.", "Some polarisation reaches 1 per μm at 6.64 eV, and at 7.07 eV all of them do, a spread of 0.43 eV. By axis, it is first reached at 6.64 eV along a, 6.95 eV along b and 7.07 eV along c. In between, the strongest absorption falls back to 0.83 per μm, at 6.68 eV.", "Up to 13 eV, the mean ε₂, smoothed by 0.1 eV, has a peak of 5.4 at 9.9 eV.", "The remaining notes are on the crystal's structure and ground state.", "Learned potentials relaxed some other structures of this formula and put them higher, and DFT didn't calculate them, so one may still be lower."]}, "run_times": {"this_property": ["HSE06 single point with band energies (56 atoms, 8 k-points, bands at 4 k-points): 30 s on 32 vCPUs (AMD EPYC).", "r²SCAN single point with independent-particle optics (56 atoms, 24 k-points, 12-point k-mesh for the optics, 415 bands, k·p interpolation between the k-points): 85 s on 16 vCPUs (AMD EPYC).", "r²SCAN single point with independent-particle optics (56 atoms, 24 k-points, 1 k-point for the optics, 163 empty bands): 32 s on 16 vCPUs (AMD EPYC).", "Together these used 47 vCPU-minutes."]}}